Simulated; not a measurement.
{"formula": "C20H18CoN6O10", "space_group": "P-1", "property": "magnetic ground state among collinear orders", "method": {"name": "r²SCAN+rVV10", "program": "dft", "known_error": "On insulators without a U in our tests, it told rightly whether a magnet has a net moment or is an antiferromagnet in 124 of 135, missed measured ordered moments by 0.4 μB on average, and gave an order to 9 of 22 that really have none. Its competing phases and elements may have used any of our builds. Put on one zero, their energies agreed within 0.13 meV per atom in nine of ten, but about one magnetic run in fifty ended in another state."}, "notes": ["The moments are spins alone, and a site's is that within a sphere whose radius is about 0.4 of its atom's shortest bond.", "Without a U, the gap in r²SCAN+rVV10 of a compound with moments on an open d shell can be several times too narrow."], "caution": "Some of these results are doubtful; see the notes after them.", "structure": {"cell": {"a": 4.886, "b": 6.464, "c": 17.189, "alpha": 86.38, "beta": 86.69, "gamma": 70.77}, "sites": [["Co", "1a", 0, 0, 0], ["C", "2i", 0.0766, 0.7336, 0.1421], ["C", "2i", 0.0787, 0.0308, 0.5303], ["C", "2i", 0.1011, 0.3523, 0.905], ["C", "2i", 0.125, 0.9148, 0.6023], ["C", "2i", 0.1514, 0.514, 0.2775], ["C", "2i", 0.1774, 0.6786, 0.217], ["C", "2i", 0.1902, 0.2047, 0.5183], ["C", "2i", 0.2785, 0.9735, 0.6571], ["C", "2i", 0.3126, 0.9494, 0.1657], ["C", "2i", 0.3406, 0.2519, 0.5768], ["O", "2i", -0.004, 0.6141, 0.7407], ["O", "2i", 0.1607, 0.2625, 0.9722], ["O", "2i", 0.1866, 0.5058, 0.8762], ["O", "2i", 0.2613, 0.4962, 0.3404], ["O", "2i", 0.3701, 0.7833, 0.9484], ["N", "2i", 0.1638, 0.9031, 0.1111], ["N", "2i", 0.3253, 0.8181, 0.2301], ["N", "2i", 0.3863, 0.1382, 0.6453], ["H", "2i", 0.0446, 0.7798, 0.6171], ["H", "2i", 0.0769, 0.5739, 0.7952], ["H", "2i", 0.1682, 0.3016, 0.4638], ["H", "2i", 0.3166, 0.8835, 0.7132], ["H", "2i", 0.3312, 0.6574, 0.9278], ["H", "2i", 0.4156, 0.074, 0.1586], ["H", "2i", 0.433, 0.8227, 0.2828], ["H", "2i", 0.4315, 0.3845, 0.5695], ["H", "2i", 0.4535, 0.2641, 0.0212]], "relaxed_in": "r²SCAN+rVV10", "starting_structure": "a measured one from the Crystallography Open Database"}, "values": {"magnetic_order": "ferromagnetic", "kind_of_order_is_decided_in_this_method": false, "net_moment_μB_per_formula_unit": 3.0, "magnetisation_T": 0.068, "site_moments_μB": {"Co": 2.59}, "list_of_orders": [{"order": "spins opposed in all of the Co–Co pairs at 4.89 Å, none at 6.46 Å and none at 17.19 Å", "energy_meV_per_magnetic_atom": -7.7}, {"order": "spins opposed in all of the Co–Co pairs at 4.89 Å, none at 6.46 Å and all at 17.19 Å", "energy_meV_per_magnetic_atom": -7.7}, {"order": "spins opposed in all of the Co–Co pairs at 4.89 Å, all at 6.46 Å and none at 17.19 Å", "energy_meV_per_magnetic_atom": -7.7}, {"order": "spins opposed in all of the Co–Co pairs at 4.89 Å, all at 6.46 Å and all at 17.19 Å", "energy_meV_per_magnetic_atom": -7.7}, {"order": "parallel spins", "energy_meV_per_magnetic_atom": 0}]}, "ground_state": {"method": "r²SCAN+rVV10", "program": "dft", "energy_above_hull_meV_per_atom": 166}, "notes_on_the_results": {"notes": ["By their coarse meshes of k-points, the list's energies can be several meV off.", "The magnetic order is undecided, since the lowest states are too close to rank with confidence. One of them has opposed spins and no net moment, and the values are for another.", "This is the lowest state found from nine collinear starts. The list's distances and energies, per Co, are from rougher runs with fewer k-points, on the structure relaxed from parallel spins. The differences below zero are too small for those runs to tell, and the lowest had no final run. The list leaves out further states, from −7.5 up.", "Other spin states of Co were relaxed from the one that is given, of a net 3 μB per Co, with any net moment held. They kept its symmetry, so another distortion could lower them. The state of 1 μB lies 192 meV per Co higher."]}}